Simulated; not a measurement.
{"formula": "MnGaICl4", "space_group": "C2/m", "property": "relaxed structure and formation energy", "method": {"name": "r²SCAN+U+rVV10 (U = 1.7 eV on Mn)", "program": "dft", "known_error": "On oxides and halides with a U in our tests, it missed measured formation enthalpies by 0.03 eV per atom and volumes by 2% on average. Its competing phases and elements may have used any of our builds. Put on one zero, their energies agreed within 0.13 meV per atom in nine of ten, but about one magnetic run in fifty ended in another state."}, "notes": ["A learned potential took the relaxation's first steps, and DFT finished it. No distortion of lower symmetry was looked for, except any that an order of spins or orbitals brings, so the crystal may be unstable against one.", "The values with spin–orbit coupling rest on a further run, with no atom moved and the spins started along c. All the others leave it out.", "The hull is built from a list of measured and predicted phases of these elements, in the same method. Most of those were relaxed by a learned potential and then loosely by DFT, which in a few left the potential's cell as it was.", "The energies of the metals with a U, and of O₂, F₂ and Cl₂, each have a shift that is fitted to measured formation enthalpies.", "A label such as Cl1 counts that element's sites, in the structure's order.", "Our list of phases has no other structure of this formula, so none was compared.", "In our tests on five chlorides and bromides, the gap in r²SCAN with a U was up to 1.5 eV too narrow.", "With spin–orbit coupling a gap in r²SCAN+U+rVV10 is usually too narrow, so it needn't be nearer the real one than the gap without.", "r²SCAN+U+rVV10 can choose the wrong magnetic order, or give one to a crystal that really has none."], "structure": {"cell": {"a": 12.411, "b": 7.097, "c": 10.758, "beta": 116.55}, "sites": [["Mn", "4i", 0.0484, 0, 0.1895], ["Ga", "4i", 0.3762, 0, 0.6359], ["I", "4i", 0.1763, 0, 0.0411], ["Cl", "4i", 0.2771, 0, 0.7537], ["Cl", "4i", 0.2779, 0, 0.4096], ["Cl", "8j", -0.0021, 0.2561, 0.3115]], "relaxed_in": "r²SCAN+U+rVV10 (U = 1.7 eV on Mn)", "before_relaxation": {"source": "a calculated one from the Alexandria database", "space_group": "C2/m", "cell": {"a": 13.792, "b": 7.377, "c": 11.071, "beta": 118.84}, "sites": [["Mn", "4i", 0.0588, 0, 0.1921], ["Ga", "4i", 0.3594, 0, 0.6339], ["I", "4i", 0.1563, 0, 0.0326], ["Cl", "4i", 0.2586, 0, 0.7318], ["Cl", "4i", 0.2775, 0, 0.4067], ["Cl", "8j", 0.0209, 0.2635, 0.3001]]}}, "values": {"formation_energy_eV_per_atom": -1.235, "energy_above_hull_meV_per_atom": 68, "band_gap_eV": 3.05, "gap_is_direct": false, "least_direct_gap_eV": 3.21, "density_g_per_cm3": 3.08, "volume_Å3_per_atom": 30.27, "magnetic_order": "antiferromagnetic", "kind_of_order_is_decided_in_this_method": true, "net_moment_μB_per_formula_unit": 0.0, "formation_energy_with_spin_orbit_eV_per_atom": -1.231, "band_gap_with_spin_orbit_eV": 2.94, "dimensions_of_bonding": 2, "is_polar": false, "nearest_neighbours_Å": {"Ga–Cl": 2.12, "Mn–Cl": 2.48, "Mn–I": 2.71}, "neighbours": {"Mn": "3 Cl (2 at 2.48 and 1 at 2.77 Å) and 2 I at 2.71 and 2.78 Å [distorted MnCl₃I₂ trigonal bipyramid]", "Ga": "4 Cl (1 at 2.12, 1 at 2.18 and 2 at 2.23 Å) [GaCl₄ tetrahedron, angles 102 to 119°]", "I": "2 Mn at 2.71 and 2.78 Å (85° apart)", "Cl1": "1 Ga at 2.12 Å", "Cl2": "1 Ga at 2.18 Å and 1 Mn at 2.77 Å (Ga–Cl–Mn 143°)", "Cl3": "1 Ga at 2.23 Å and 1 Mn at 2.48 Å (Ga–Cl–Mn 113°)"}, "shortest_distances_of_other_pairs_Å": {"Mn–Mn": 3.7, "Mn–Ga": 3.93}, "lowest_mixture_of_other_formulas": [{"formula": "MnGa2Cl8", "space_group": "C2/c", "share_of_atoms": 0.524, "formation_energy_eV_per_atom": -1.399, "structure_is_from": "Alexandria"}, {"formula": "MnCl2", "space_group": "R-3m", "share_of_atoms": 0.286, "formation_energy_eV_per_atom": -1.635, "structure_is_from": "the Materials Project"}, {"formula": "GaI3", "space_group": "P2_1/c", "share_of_atoms": 0.191, "formation_energy_eV_per_atom": -0.543, "structure_is_from": "the Materials Project"}], "energy_above_that_mixture_meV_per_atom": 68}, "notes_on_the_results": {"notes": ["Through its 2 I and 3 Cl, Mn shares an edge with 1 Mn, and corners with 3 Ga. Through its 4 Cl, Ga shares corners with 3 Mn.", "The strongest bonds, judged by their lengths, form layers, and the shortest contact between those is Cl–Cl at 3.65 Å.", "The formation energy is relative to Mn's fitted energy, α-Ga, solid I₂ and Cl₂'s fitted energy.", "Occupations of the d shells' natural orbitals, out of 1 for each spin, with U = 1.7 eV on Mn: Mn, majority 1.00 × 3, 0.99 × 2 and minority 0.11, 0.07, 0.04, 0.03, 0.02.", "The band gap is indirect, from the zone-boundary point k = (1, 0, 0) to Γ. The least direct gap lies at Γ. Here k is in the reciprocal axes of the conventional cell."]}, "run_times": {"relaxation_and_ground_state": ["The learned potential PET-OMat, first guess at the structure, which DFT may not use (14 atoms): 7 s on 4 vCPUs (Intel Xeon).", "r²SCAN+U+rVV10 single point, 17 runs (spin-polarised): from 6 s (14 atoms, 30 k-points) to 26 s (28 atoms, 24 k-points, light settings) on 16 vCPUs, summing to 3.6 min.", "r²SCAN+U+rVV10 single point, 7 runs (14 atoms, spin-polarised, light settings): from 15 s (15 k-points) to 20 s (24 k-points) on 4 vCPUs (Intel Xeon), summing to 2.0 min.", "r²SCAN+U+rVV10 relaxation, 4 runs (14 atoms, spin-polarised): from 8 s (30 k-points, 2 steps) to 67 s (96 k-points, 6 steps) on 16 vCPUs, summing to 2.1 min.", "r²SCAN+U+rVV10 single point with band energies, 3 runs (14 atoms, spin-polarised): from 12 s (15 k-points, bands at 11 k-points) to 55 s (96 k-points, bands at 72 k-points) on 16 vCPUs (Intel Xeon), summing to 2.0 min.", "r²SCAN+U+rVV10+SOC single point with band energies, 2 runs (14 atoms, 15 k-points): 31 s (bands at 11 k-points) and 77 s (with a search for the band edges over many further k-points) on 16 vCPUs (Intel Xeon).", "Together these used 2.7 vCPU-hours."]}}